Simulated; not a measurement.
{"formula": "SiAs2", "space_group": "Pbam", "property": "vacancy", "of": {"defect": "As vacancy", "site": ["As", "4h", 0.0983, 0.6141, 0.5], "charge": 0}, "method": {"name": "r²SCAN+rVV10 supercell, relaxed in a fixed cell", "program": "dft", "known_error": "In 25 pure metals the vacancy's energy was 0.3 eV from the measured one on average and up to 1.1 eV off, and five vacancies other than O's in compounds with a gap were 0.2 to 1.1 eV too low; no alloy or metallic compound was checked, and of magnetic compounds only two oxides, whose O vacancies were 0.3 and 0.9 eV too high."}, "notes": ["It is in a supercell of 72 atoms that repeats every 10.2 Å.", "In the compound the chemical potential of As is at most its element's, and wherever it is lower, the vacancy costs less by as much.", "Only the neutral defect was calculated, though in a crystal with a gap a charged one may cost less.", "An element's sites are numbered in the order in which the structure lists them.", "The remaining notes are on the crystal's structure and ground state.", "The gap in r²SCAN+rVV10 is typically 20 to 30% too narrow, by our tests."], "structure": {"cell": {"a": 10.171, "b": 15.047, "c": 3.65}, "sites": [["Si", "4g", 0.0918, 0.1462, 0], ["Si", "4h", 0.1897, 0.7641, 0.5], ["As", "4g", 0.1671, 0.2942, 0], ["As", "4g", 0.2277, 0.5449, 0], ["As", "4h", 0.0472, 0.8896, 0.5], ["As", "4h", 0.0983, 0.6141, 0.5]], "relaxed_in": "r²SCAN+rVV10", "starting_structure": "a calculated one from the Materials Project"}, "values": {"formation_energy_with_its_atom_put_in_its_element_eV": 2.0, "the_same_with_no_atom_moved_eV": 3.02, "element_as": "grey As (space group R-3m)", "change_of_net_moment_muB": null}, "ground_state": {"method": "r²SCAN+rVV10", "program": "dft", "energy_above_hull_meV_per_atom": 0, "magnetic_order": "none"}, "notes_on_the_results": {"notes": ["Of the sites that DFT relaxed, the cheapest is As4. The energy with no atom moved is rough, since it adds the gain by relaxing as found on the relaxation's coarser k-points.", "Relaxing moves the nearest atoms: 1 Si by 0.13 Å outwards; 2 As by 0.02 to 1.36 Å inwards. The distances that shorten by 0.4 Å or more, to under 3.6 Å, are 1 As–Si from 3.79 to 2.44 Å, 1 As–As from 3.65 to 2.63 Å and 1 As–Si from 4.36 to 3.52 Å.", "It has no moment in this cell, where both spins share an odd number of electrons equally, though a lone vacancy would have at least one unpaired. The crystal's gap in r²SCAN+rVV10 is 1.17 eV, and the vacancy leaves 1.0 empty states about 0.2 eV above the valence band. Its filled levels lie in the valence band or near it, so any electrons that it frees lie that low, which doesn't rule out a deep donor.", "The final run's finer k-points raised the vacancy's energy by 0.09 eV, which is included. A learned potential (PET-OMat) gave DFT its first guesses. It also pushed the atoms around this vacancy to look for other minima, and the lowest that it reached in that way led DFT to the form that counts. Such a search can miss a still lower one. Also relaxed: As2 from a pushed guess, at the same energy (its largest move is As's 1.12 Å and its shortest new contact is As–Si at 2.50 Å); As2 from its first guess, 0.32 eV higher (its largest move is As's 0.63 Å and its shortest new contact is As–Si at 2.80 Å); As1, 0.56 eV higher (its largest move is Si's 0.80 Å and its shortest new contact is Si–Si at 2.62 Å); As4 from its first guess, 0.69 eV higher; As3, 0.85 eV higher."]}, "run_times": {"this_property": ["The learned potential PET-OMat, relaxations of a supercell with a vacancy (71 atoms, 4 defect positions): 86 s on 16 vCPUs (AMD EPYC).", "r²SCAN+rVV10 relaxation in a fixed cell, 16 runs (4 k-points): from 31 s (71 atoms, 5 steps) to 75 s (71 atoms, spin-polarised, 7 steps) on 16 vCPUs (AMD EPYC), summing to 13 min.", "r²SCAN+rVV10 single point, 28 runs (71 atoms): from 16 s (4 k-points) to 50 s (12 k-points) on 16 vCPUs (AMD EPYC), summing to 17 min.", "r²SCAN+rVV10 single point, 2 runs (24 atoms): 15 s (12 k-points) and 25 s (36 k-points) on 4 vCPUs (AMD EPYC).", "Together these used 8.4 vCPU-hours.", "Its runs, timed or not, include those on the perfect crystal, but not any shared ones behind its element's energy."]}}